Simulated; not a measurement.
{"formula": "BaMgF6", "space_group": "C2/m", "property": "infrared spectrum", "method": {"name": "r²SCAN, from the harmonic vibrations at Γ and the Born charges, with those charges from Berry phases, and with the electronic permittivity in HSE06", "program": "dft", "known_error": "In our tests of r²SCAN on 200 measured infrared and Raman lines of 41 crystals, half of the frequencies were within 1.6% and nine in ten within 7%, soft ones worst, but no intensity was compared with a measurement; none of those tests was on a magnet."}, "notes": ["In our tests HSE06's electronic permittivity was 5% below the measured one in MnO, and 7 to 25% below PBEsol+U's in four oxides.", "By symmetry, the optical modes are 5Ag + 4Bg, seen in Raman spectra alone; and 5Au + 7Bu, seen in infrared spectra alone.", "Only a few kinds of bond are examined in naming a mode's motion, so it may also stretch others.", "The lines are at their harmonic, transverse frequencies. Stability away from Γ wasn't calculated. Intensities are areas, averaged over directions and for a mole of the formula as it's written. A relative one has the largest as 100, and is null where symmetry forbids the line. Brackets give the direction of the field that is absorbed. Only the main shares of the kinetic energy are given.", "The remaining notes are on the crystal's structure and ground state.", "Where the moments lie on non-metals, the gap in r²SCAN can be far narrower than a hybrid functional's.", "r²SCAN can choose the wrong magnetic order, or give one to a crystal that really has none."], "caution": "The crystal's structure or ground state is in some doubt; see the notes after the results.", "values": {"infrared_active_lines": 12, "strongest_line_cm-1": 247, "its_intensity_km_per_mol": 377, "total_intensity_km_per_mol": 1540, "highest_polar_longitudinal_frequency_cm-1": 590, "lines": [{"frequency_cm-1": 50, "symmetry": "Bg", "relative_intensity": null, "raman_active": true, "kinetic_energy": "F 100%", "motion": "turns MgF₆ groups"}, {"frequency_cm-1": 97, "symmetry": "Bg", "relative_intensity": null, "raman_active": true, "kinetic_energy": "F 100%", "motion": "turns MgF₆ groups"}, {"frequency_cm-1": 99, "symmetry": "Bu (⊥ b)", "relative_intensity": 23, "raman_active": false, "kinetic_energy": "F 54%, Ba 41%"}, {"frequency_cm-1": 111, "symmetry": "Au (∥ b)", "relative_intensity": 18, "raman_active": false, "kinetic_energy": "F 64%, Ba 30%"}, {"frequency_cm-1": 122, "symmetry": "Bu (⊥ b)", "relative_intensity": 9, "raman_active": false, "kinetic_energy": "F 52%, Ba 43%"}, {"frequency_cm-1": 131, "symmetry": "Au (∥ b)", "relative_intensity": 16, "raman_active": false, "kinetic_energy": "F 83%, Ba 17%", "motion": "bends MgF₆ groups"}, {"frequency_cm-1": 177, "symmetry": "Ag", "relative_intensity": null, "raman_active": true, "kinetic_energy": "F 100%", "motion": "bends MgF₆ groups"}, {"frequency_cm-1": 183, "symmetry": "Bg", "relative_intensity": null, "raman_active": true, "kinetic_energy": "F 100%", "motion": "bends MgF₆ groups"}, {"frequency_cm-1": 188, "symmetry": "Au (∥ b)", "relative_intensity": 4, "raman_active": false, "kinetic_energy": "F 79%, Mg 18%", "motion": "bends MgF₆ groups"}, {"frequency_cm-1": 191, "symmetry": "Bu (⊥ b)", "relative_intensity": 29, "raman_active": false, "kinetic_energy": "F 71%, Mg 25%", "motion": "bends MgF₆ groups"}, {"frequency_cm-1": 223, "symmetry": "Bu (⊥ b)", "relative_intensity": 20, "raman_active": false, "kinetic_energy": "F 60%, Mg 35%", "motion": "bends MgF₆ groups"}, {"frequency_cm-1": 246, "symmetry": "Ag", "relative_intensity": null, "raman_active": true, "kinetic_energy": "F 100%"}, {"frequency_cm-1": 247, "symmetry": "Bu (⊥ b)", "relative_intensity": 100, "raman_active": false, "kinetic_energy": "F 85%", "motion": "bends MgF₆ groups"}, {"frequency_cm-1": 276, "symmetry": "Bg", "relative_intensity": null, "raman_active": true, "kinetic_energy": "F 100%", "motion": "stretches Mg–F antisymmetrically"}, {"frequency_cm-1": 304, "symmetry": "Ag", "relative_intensity": null, "raman_active": true, "kinetic_energy": "F 100%", "motion": "stretches Mg–F"}, {"frequency_cm-1": 355, "symmetry": "Au (∥ b)", "relative_intensity": 37, "raman_active": false, "kinetic_energy": "F 52%, Mg 48%", "motion": "bends MgF₆ groups"}, {"frequency_cm-1": 369, "symmetry": "Bu (⊥ b)", "relative_intensity": 75, "raman_active": false, "kinetic_energy": "F 55%, Mg 45%", "motion": "stretches Mg–F antisymmetrically"}, {"frequency_cm-1": 394, "symmetry": "Ag", "relative_intensity": null, "raman_active": true, "kinetic_energy": "F 100%"}, {"frequency_cm-1": 414, "symmetry": "Au (∥ b)", "relative_intensity": 10, "raman_active": false, "kinetic_energy": "F 80%, Mg 20%", "motion": "stretches Mg–F antisymmetrically"}, {"frequency_cm-1": 444, "symmetry": "Ag", "relative_intensity": null, "raman_active": true, "kinetic_energy": "F 100%", "motion": "stretches Mg–F"}, {"frequency_cm-1": 547, "symmetry": "Bu (⊥ b)", "relative_intensity": 67, "raman_active": false, "kinetic_energy": "Mg 60%, F 40%", "motion": "stretches Mg–F antisymmetrically"}]}, "structure": {"cell": {"a": 6.707, "b": 8.022, "c": 4.368, "beta": 96.75}, "sites": [["Ba", "2a", 0, 0, 0], ["Mg", "2d", 0, 0.5, 0.5], ["F", "4i", 0.2215, 0, 0.5463], ["F", "8j", 0.0841, 0.3276, 0.8299]], "relaxed_in": "r²SCAN", "starting_structure": "a calculated one from the Alexandria database"}, "ground_state": {"method": "r²SCAN", "program": "dft", "energy_above_hull_meV_per_atom": 87, "magnetic_order": "ferromagnetic", "kind_of_order_is_decided_in_this_method": false}, "notes_on_the_results": {"notes": ["The Born charges, as means over directions and each element's atoms, are 2.70 for Ba, 1.94 for Mg and −0.77 for F. A line's dipole needn't follow from the mean Born charges, since their principal values run from 1.21 to 2.91 for Mg and from −2.00 to −0.20 for F.", "The remaining notes are on the crystal's structure and ground state.", "The magnetic order is undecided, since the lowest states are too close to rank with confidence.", "The gap depends on the order: in r²SCAN and on the same k-points, another state, with opposed spins and no net moment, has a gap that is 0.15 eV wider."]}, "run_times": {"this_property": ["r²SCAN finite-difference Γ-point phonons with their ground state (8 atoms, 128 k-points, spin-polarised): 2.0 min on 16 vCPUs (Intel Xeon).", "r²SCAN single point with Berry-phase polarisation, 5 runs (8 atoms, 252 k-points, spin-polarised): 19 to 40 s each on 4 vCPUs (Intel Xeon), summing to 2.5 min.", "r²SCAN single point with Berry-phase polarisation, 10 runs (8 atoms, 252 k-points, spin-polarised): 7 to 20 s each on 16 vCPUs, summing to 2.2 min.", "HSE06 single point (8 atoms, 36 k-points, spin-polarised): 16 s on 16 vCPUs (Intel Xeon).", "HSE06 DFPT permittivity and Born charges with their ground state (8 atoms, 36 k-points, further k-points of its own for the field's response, spin-polarised): 3.6 min on 16 vCPUs (Intel Xeon).", "Together these used 2.3 vCPU-hours."]}}